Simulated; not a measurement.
{"material": "an amorphous solid of 38.3% CaO, 18.5% Al₂O₃, 36.8% SiO₂, 6.5% MgO by moles", "nominal_atomic_percent": {"Al": 12.65, "Ca": 13.09, "Mg": 2.21, "O": 59.46, "Si": 12.59}, "how_its_cells_were_made": "The learned potential PET-MAD-S 1.6 cooled 6 melts of about 100 atoms (starting temperature 3700 to 4200 K) at 82 to 93 K/ps, with its pressure corrected to DFT's, to 45% of their starting temperature, and then to 300 K in a few ps. VASP, in r²SCAN+rVV10 without spin, then relaxed each glass's atoms and volume at 0 K. Springs kept the hot anions from pairing. So fast a quench leaves more disorder than a real glass has, and the composition may really crystallise or unmix.", "cell": "Number 3 of 6. One cell's values scatter about the glass's.", "atoms_in_the_cell": {"Al": 12, "Ca": 13, "Mg": 2, "O": 59, "Si": 13}, "structure": {"method": "A learned potential's quench, last relaxed in r²SCAN+rVV10 by our DFT code.", "cubic_cell_side_angstrom": 10.878, "positions_angstrom": {"Al": [[6.88, 2.82, 0.98], [10.19, 2.45, 5.13], [4.11, 4.03, 8.79], [9.3, 7.28, 10.82], [10.48, 10.14, 3.38], [9.61, 3.55, 8.12], [1.72, 10.05, 0.63], [5.67, 7.27, 2.88], [5.09, 4.66, 0.75], [3.52, 9.88, 2.95], [10.85, 4.71, 0.18], [5.9, 1.6, 7.45]], "Ca": [[0.08, 1.48, 1.19], [4.43, 8.25, 0.21], [2.85, 5.34, 5.41], [10.4, 6.51, 4.93], [4.52, 0.96, 0.02], [0.97, 1.57, 8.66], [5.57, 7.92, 6.37], [7.06, 5.81, 9.62], [8.04, 10.74, 6.12], [7.75, 9.86, 0.8], [2.45, 8.83, 7.9], [2.59, 6.17, 2.16], [3.67, 2.65, 3.09]], "Mg": [[8.71, 9.13, 8.76], [8.44, 4.74, 2.04]], "O": [[9.17, 0.2, 2.55], [4.51, 8.69, 8.62], [9.44, 8.25, 1.36], [3.22, 4.41, 0.94], [5.01, 0.47, 8.46], [8.63, 1.77, 4.67], [5.84, 9.91, 10.46], [7.59, 1.39, 7.95], [4.32, 8.35, 2.77], [1.0, 3.32, 10.64], [5.8, 6.44, 4.44], [0.35, 2.15, 3.62], [7.17, 8.14, 2.49], [8.05, 4.34, 7.97], [1.68, 6.95, 4.06], [4.28, 0.4, 3.71], [6.2, 9.7, 4.98], [6.94, 4.47, 0.49], [6.95, 4.26, 5.59], [10.54, 7.88, 9.72], [1.17, 0.3, 10.35], [8.98, 6.27, 3.14], [3.3, 7.78, 5.98], [2.49, 1.91, 1.32], [1.25, 10.68, 7.3], [10.6, 10.82, 5.04], [8.81, 10.74, 9.87], [2.27, 9.56, 4.13], [9.56, 8.66, 3.89], [2.1, 8.45, 10.66], [9.3, 5.54, 0.08], [3.39, 10.18, 1.21], [5.5, 3.36, 7.73], [1.02, 6.15, 0.39], [7.06, 1.65, 10.56], [6.07, 5.96, 7.47], [6.72, 0.78, 3.23], [3.38, 2.7, 9.76], [10.3, 4.19, 4.54], [0.69, 10.2, 2.03], [0.81, 8.51, 5.97], [9.47, 2.4, 9.49], [10.37, 2.57, 6.87], [1.78, 6.69, 8.78], [4.87, 5.1, 9.89], [6.89, 9.49, 7.86], [8.3, 2.53, 2.01], [5.17, 2.8, 1.28], [0.01, 4.68, 8.76], [0.87, 5.69, 6.48], [7.87, 7.86, 10.04], [6.74, 4.41, 3.0], [2.7, 4.47, 7.81], [1.93, 4.31, 3.46], [10.6, 4.1, 1.88], [4.52, 4.16, 4.53], [5.86, 1.24, 5.75], [5.0, 6.28, 1.54], [9.65, 9.6, 7.14]], "Si": [[6.0, 4.78, 4.34], [2.53, 3.11, 0.26], [1.29, 5.33, 7.95], [0.14, 9.98, 6.38], [6.66, 4.52, 7.13], [5.71, 0.26, 4.46], [5.64, 9.85, 8.83], [0.42, 3.77, 3.32], [8.75, 7.79, 2.77], [2.11, 8.22, 4.96], [8.23, 1.39, 3.17], [8.24, 1.31, 9.47], [1.1, 7.3, 10.14]]}}, "density": {"method": "The volume that VASP's r²SCAN+rVV10 gave after the learned potential's quench.", "known_error": "It was 4% from the measured density (root mean square) in 45 oxide glasses and dense films.", "g_per_cm3": 2.84}, "thermal_conductivity": {"method": "Calculated by the harmonic theory of Allen and Feldman, in r²SCAN+rVV10 without spin, by our plane-wave PAW DFT code. That relaxed the cell's atoms again at its volume, to 0.003 eV/Å, and found its force constants by perturbation theory, at 500 eV and Γ. They were interpolated to 4×4×4 wavevectors, with the long-ranged forces of the Born charges. A mode's diffusivity sums its couplings to the others by the heat flux, and we gave that sum's delta function a Gaussian's standard deviation of 1.3 meV, which is four spacings of the lower half of the modes. The modes have Bose–Einstein statistics, and the structure is frozen at every temperature. Anharmonicity, the long free paths of sound waves, any electrons' heat and a film's interfaces are left out.", "known_error": "It usually reads low, and it failed its check on films. For about 55 bulk oxide glasses at room temperature, it gave a median 0.8 of the measured value, and 0.65 to 1.1 for eight in ten. About a quarter of those were measured as diffusivities, which we multiplied by our own heat capacities. For 19 oxide and nitride films the median was 0.8 too, but that range was 0.5 to 1.6, and it predicted the changes between one laboratory's films no better than assuming none. In–Zn and In–Ga–Zn oxides read 0.45 to 0.75, and no oxide of Hf or Zr could be checked. Other temperatures are nearly unchecked, and the cold values can be much lower still, as Si₃N₄'s was at 100 K.", "at_300_k_w_per_m_k": 0.978, "along_x_y_and_z_at_300_k_w_per_m_k": [0.985, 0.899, 1.05], "by_temperature_w_per_m_k": {"100 K": 0.496, "150 K": 0.695, "200 K": 0.826, "250 K": 0.915, "300 K": 0.978, "400 K": 1.06, "500 K": 1.11, "600 K": 1.14}}, "dielectric_response": {"method": "Perturbation theory in r²SCAN+rVV10 by our DFT code, on a shifted 2×2×2 mesh, with the ions' part from the harmonic modes at Γ. One soft mode can dominate that part in a cell.", "known_error": "These weren't themselves checked against measurements. In 356 oxide cells both constants were a median 2% above those of a method in VASP, whose static constant erred by about 25% against measured oxides. That one was 1.6 to 1.8 times too high for five of nine films with much La or Zr, and only 0.4 to 0.6 of the four highest measured constants, those of Nb₂O₅, SrTa₂O₆, LaLuO₃ and a bismuth borate.", "electronic_dielectric_constant": 2.68, "static_dielectric_constant": 7.96, "mean_born_charges_e": {"Al": 2.67, "Ca": 2.34, "Mg": 2.06, "O": -1.78, "Si": 2.96}}, "run_times": ["r²SCAN+rVV10 relaxation, perturbation theory with a field and Allen–Feldman sums in our DFT code (99 atoms): 410 s on 16 vCPUs (AMD EPYC)."]}